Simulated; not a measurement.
{"formula": "ScZn3", "space_group": "Pnma", "property": "optical response and colour of a metal", "method": {"name": "r²SCAN", "program": "dft", "known_error": "In our tests on 21 metals, its reflectance near 633 nm missed the measured one by 4 percentage points in the median, but by 19 to 28 in copper, TiN and AuAl₂, and in an earlier test by 38 in VN."}, "notes": ["The spectrum is that of independent particles, without local fields or spin–orbit coupling. The free electrons' damping isn't calculated, but taken as 0.1 eV. The transitions between bands are smeared by 0.1 eV, and their lifetimes, which would smooth peaks and dips, are left out.", "A reflectance is a flat surface's at normal incidence, and the colour is that of its mirror reflection in daylight. They and ε are means over polarisations. The film is free-standing and has that mean ε, and the sunlight is AM1.5G. The sphere is far smaller than the wavelength, and a value for a range is a mean over photon energy.", "The lowest plasmon is taken as the first energy at which ε₁ rises through zero with an ε₂ under 2, or under 5 if that zero is sharp. The strongest peak of energy loss can lie far higher. Over 8 eV ε₁ often grazes zero, so the plasmon can be many eV wide, and another zero could have counted. Its energy hasn't been tested against measurement."], "caution": "The crystal's structure or ground state is in some doubt; see the notes after the results.", "structure": {"cell": {"a": 6.467, "b": 4.158, "c": 9.636}, "sites": [["Sc", "4c", 0.2184, 0.25, 0.1673], ["Zn", "4c", 0.0778, 0.25, 0.8475], ["Zn", "4c", 0.2906, 0.25, 0.4594], ["Zn", "4c", 0.4617, 0.25, 0.9024]], "relaxed_in": "r²SCAN", "starting_structure": "a calculated one from the Alexandria database"}, "values": {"unscreened_plasma_energy_of_free_electrons_eV": 3.91, "least_unscreened_plasma_energy_over_polarisations_eV": 3.09, "polarisation_of_plasmon_and_onset": "along b", "lowest_plasmon_eV": 13.36, "interband_onset_eV": null, "reflectance_percent": {"450 nm": 53, "550 nm": 60, "633 nm": 59, "650 nm": 59}, "permittivity_at_633_nm": {"ε1": -3.6, "ε2": 24}, "interband_ε2": {"0.5 eV": 60, "0.75 eV": 38, "1 eV": 34, "1.25 eV": 36, "1.5 eV": 29, "2 eV": 23, "3 eV": 11, "5 eV": 10}, "plasmonic_quality_−ε1/ε2_at_633_nm": 0.15, "colour_CIELAB": {"L*": 81, "a*": -2, "b*": 6, "C*": 6}, "sunlight_absorbed_by_an_opaque_piece_percent": 39, "daylight_through_a_10_nm_film_percent": 21, "width_of_hyperbolic_range_eV": 0.0, "absorption_of_a_small_sphere_in_water_um2_per_um3": {"400 to 700 nm": 17, "700 to 1350 nm": 4.7}, "mean_interband_ε2_from_800_to_2500_nm": 37}, "ground_state": {"method": "r²SCAN", "program": "dft", "energy_above_hull_meV_per_atom": 0, "magnetic_order": "none"}, "notes_on_the_results": {"notes": ["The free electrons' plasma energy is 3.91 eV (4.0 along a, 4.5 along b and 3.1 along c). The plasmon is given for light polarised along b, where the crystal conducts best. That polarisation's ε₁ first rises through zero at 0.96 eV, but with an ε₂ of 28 that is too damped to count as a plasmon. The lowest zero that is sharp, or has little loss, is the plasmon at 13.36 eV.", "For light polarised along b, the ε₂ of the transitions between bands is already over 1 at 0.3 eV, the lowest energy that is looked at, so no onset is given. A clear window, in which it stays under 1 just above the plasmon, is looked for only where the plasmon lies under 5 eV.", "At 633 nm, by axis, ε is 0.53 + 24i along a, −5.0 + 16i along b and −6.3 + 32i along c. Depending on the polarisation, it reflects 56% along a, 57% along b and 64% along c, a contrast of 9 points by the unrounded values.", "The absorption of a small sphere of it in water has no strong, clear peak between 0.5 and 5 eV, but rises to 50 μm² per μm³ by 5 eV. The sphere's plasmon needs ε₁ near −3.5 and a small ε₂.", "From 2.57 eV to 3.84 eV, ε₁ is negative for one polarisation and positive for another, and that is the widest of several such stretches. But to count as hyperbolic it has to be larger in size than ε₂ in both, and no such range is 0.05 eV wide. Within that stretch it comes nearest at 3.16 eV, where ε is −5.2 + 11i along a, 4.9 + 13i along b and −3.9 + 7.7i along c.", "The remaining notes are on the crystal's structure and ground state.", "Learned potentials relaxed some other structures of this formula and put them higher, and DFT didn't calculate them, so one may still be lower."]}, "run_times": {"this_property": ["r²SCAN single point with independent-particle optics (16 atoms, 240 k-points, 120-point k-mesh for the optics, 194 bands, k·p interpolation between the k-points): 79 s on 4 vCPUs (AMD EPYC)."]}}